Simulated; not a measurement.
{"formula": "Ti5AgZn4", "space_group": "P4/mmm", "property": "Bader charges", "method": {"name": "r²SCAN, with Bader's analysis of the density", "program": "our DFT code", "known_error": "In our tests on over 100 crystals, our DFT code's and VASP's mean charges of an element differed by 0.01 e in the median, and by about 0.3 e at most, in perchlorates, where our DFT code's match a calculation with all the electrons."}, "notes": ["A Bader charge is not an oxidation state: in a salt it's usually smaller, and in an alloy it also counts how the atoms share the space.", "Our own script averages the atoms' charges, and gives any maximum of the density on a bond between two like atoms of a non-metal or metalloid to those atoms.", "Electrons between the atoms, as in an electride, count as an atom's unless the density has a maximum there.", "The remaining notes are on the crystal's structure and ground state.", "r²SCAN can give a metal moments that are too large, or that the real one lacks, and can choose the wrong order."], "caution": "The crystal's structure or ground state is in some doubt; see the notes after the results.", "structure": {"cell": {"a": 2.835, "c": 19.549}, "sites": [["Ti", "1a", 0, 0, 0], ["Ti", "2g", 0, 0, 0.1957], ["Ti", "2g", 0, 0, 0.3914], ["Ag", "1d", 0.5, 0.5, 0.5], ["Zn", "2h", 0.5, 0.5, 0.098], ["Zn", "2h", 0.5, 0.5, 0.2944]], "relaxed_in": "r²SCAN", "starting_structure": "a calculated one from the Alexandria database"}, "values": {"mean_charges_e": {"Ti": 1.02, "Ag": -0.99, "Zn": -1.03}, "mean_basin_volumes_Å3": {"Ti": 12.3, "Ag": 21.1, "Zn": 18.6}}, "ground_state": {"method": "r²SCAN", "program": "our DFT code", "energy_above_hull_meV_per_atom": 23, "magnetic_order": "antiferromagnetic", "kind_of_order_is_decided_in_this_method": false}, "notes_on_the_results": {"notes": ["The remaining notes are on the crystal's structure and ground state.", "The crystal's relaxation moved far from the starting structure.", "The magnetic order is undecided, since the lowest states are too close to rank with confidence."]}, "run_times": {"this_property": ["Our DFT code, r²SCAN single point with Bader charges (20 atoms, 338 k-points, spin-polarised): 47 s on 16 vCPUs (AMD EPYC)."]}}